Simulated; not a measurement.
{"formula": "KAlH4P4O14", "space_group": "P-1", "property": "relaxed structure and formation energy", "method": {"name": "r²SCAN+rVV10", "program": "dft", "known_error": "On layered crystals in our tests, it missed measured formation enthalpies by 0.08 eV per atom and volumes by 1.9% on average. Its competing phases and elements may have used any of our builds. Put on one zero, their energies agreed within 0.13 meV per atom in nine of ten, but about one magnetic run in fifty ended in another state."}, "notes": ["A learned potential took the relaxation's first steps, and DFT finished it. No distortion of lower symmetry was looked for, except any that an order of spins or orbitals brings, so the crystal may be unstable against one.", "The hull is built from a list of measured and predicted phases of these elements, in the same method. Most of those were relaxed by a learned potential and then loosely by DFT, which in a few left the potential's cell as it was.", "A label such as H1 counts that element's sites, in the structure's order.", "The formation energy is relative to bcc K, fcc Al, H₂ molecules, black P (measured enthalpies usually start from red P or else from white P, which lies higher) and O₂ molecules.", "Our list of phases has no other structure of this formula, so none was compared.", "The gap in r²SCAN+rVV10 is typically 20 to 30% too narrow, by our tests."], "structure": {"cell": {"a": 4.849, "b": 7.377, "c": 7.648, "alpha": 82.54, "beta": 84.25, "gamma": 74.63}, "sites": [["K", "1a", 0, 0, 0], ["Al", "1c", 0, 0.5, 0], ["H", "2i", 0.1224, 0.7878, 0.4156], ["H", "2i", 0.3093, 0.9965, 0.616], ["P", "2i", 0.3156, 0.2368, 0.3175], ["P", "2i", 0.4214, 0.6085, 0.2294], ["O", "2i", 0.1667, 0.2779, 0.1478], ["O", "2i", 0.1638, 0.1614, 0.4794], ["O", "2i", 0.2483, 0.629, 0.0709], ["O", "2i", 0.2644, 0.4111, 0.8129], ["O", "2i", 0.3054, 0.7807, 0.3364], ["O", "2i", 0.3696, 0.4319, 0.3606], ["O", "2i", 0.3817, 0.8982, 0.7174]], "relaxed_in": "r²SCAN+rVV10", "before_relaxation": {"source": "a calculated one from the Materials Project", "space_group": "P-1", "cell": {"a": 4.956, "b": 7.558, "c": 7.87, "alpha": 81.68, "beta": 83.66, "gamma": 73.92}, "sites": [["K", "1a", 0, 0, 0], ["Al", "1c", 0, 0.5, 0], ["H", "2i", 0.1276, 0.7823, 0.4107], ["H", "2i", 0.3138, 0.998, 0.6215], ["P", "2i", 0.3131, 0.2363, 0.316], ["P", "2i", 0.4194, 0.6047, 0.2252], ["O", "2i", 0.1617, 0.28, 0.1512], ["O", "2i", 0.1658, 0.1647, 0.4781], ["O", "2i", 0.2398, 0.6281, 0.0739], ["O", "2i", 0.2725, 0.4116, 0.822], ["O", "2i", 0.3075, 0.7727, 0.332], ["O", "2i", 0.379, 0.426, 0.3539], ["O", "2i", 0.3902, 0.9025, 0.7217]]}}, "values": {"formation_energy_eV_per_atom": -2.232, "energy_above_hull_meV_per_atom": 0, "cohesive_energy_eV_per_atom": 5.07, "band_gap_eV": 6.52, "gap_is_direct": false, "least_direct_gap_eV": 6.63, "density_g_per_cm3": 2.66, "volume_Å3_per_atom": 10.87, "magnetic_order": "none", "dimensions_of_bonding": 2, "is_polar": false, "nearest_neighbours_Å": {"H–O": 1.01, "P–O": 1.5, "Al–O": 1.88, "K–O": 2.69}, "neighbours": {"K": "8 O (6 at 2.69 to 2.79 and 2 at 3.14 Å) [2 more O at 3.67 Å]", "Al": "6 O (4 at 1.88 and 2 at 1.90 Å) [AlO₆ octahedron]", "H1 and H2": "1 O at 1.01 to 1.02 Å, facing 1 O at 1.51 to 1.56 Å (O–H···O 169 to 172°)", "P1 and P2": "4 O at 1.50 to 1.61 Å", "O1 and O3": "1 P at 1.51 Å, 1 Al at 1.88 to 1.90 Å (P–O–Al 135°) and 1 K at 2.69 to 2.79 Å", "O2": "1 P at 1.50 Å", "O4": "1 P at 1.50 Å and 1 Al at 1.88 Å (P–O–Al 135°)", "O5": "1 H at 1.02 Å, 1 P at 1.55 Å and 1 K at 3.14 Å", "O6": "2 P at 1.60 and 1.61 Å (130° apart)", "O7": "1 H at 1.01 Å, 1 P at 1.56 Å and 1 K at 2.75 Å"}, "shortest_distances_of_other_pairs_Å": {"K–P": 3.45, "K–Al": 3.69}, "lowest_mixture_of_other_formulas": [{"formula": "AlH2P3O10", "space_group": "P2_1/c", "share_of_atoms": 0.5, "formation_energy_eV_per_atom": -2.326, "structure_is_from": "the Materials Project"}, {"formula": "K(H3PO4)(H2PO4)", "space_group": "P2_1/c", "share_of_atoms": 0.25, "formation_energy_eV_per_atom": -1.825, "structure_is_from": "the Materials Project"}, {"formula": "K3H5P4O14", "space_group": "C2/c", "share_of_atoms": 0.135, "formation_energy_eV_per_atom": -2.086, "structure_is_from": "the Materials Project"}, {"formula": "KAlP2O7", "space_group": "P2_1/c", "share_of_atoms": 0.115, "formation_energy_eV_per_atom": -2.761, "structure_is_from": "the Materials Project"}], "energy_above_that_mixture_meV_per_atom": -14}, "notes_on_the_results": {"notes": ["Through its 6 O, Al shares corners with 6 P. Through its 4 O, P1 shares corners with 1 Al and 1 P (P–O–P 130°). Through its 4 O, P2 shares corners with 2 Al and 1 P (P–O–P 130°). That count leaves out K.", "The strongest bonds, judged by their lengths, form layers, and the shortest contact between those is H–O at 1.51 Å. Between atoms other than H it is O–O at 2.52 Å.", "No moments survive from a start with parallel spins.", "The band gap is indirect, from the zone-boundary point k = (0.5, 0, 0.5) to Γ. The least direct gap lies at Γ. Here k is in the reciprocal axes of the conventional cell."]}, "run_times": {"relaxation_and_ground_state": ["The learned potential PET-MAD, first guess at the structure, which DFT may not use (24 atoms): 10 s on 4 vCPUs (Intel Xeon).", "r²SCAN+rVV10 single point (24 atoms, 40 k-points, spin-polarised): 10 s on 16 vCPUs (AMD EPYC).", "r²SCAN+rVV10 relaxation, 2 runs (24 atoms): 15 s (168 k-points, 2 steps) and 16 s (40 k-points, 11 steps) on 16 vCPUs (AMD EPYC).", "r²SCAN+rVV10 single point with band energies, 3 runs (24 atoms, 40 k-points): from 6 s (bands at 15 k-points) to 16 s (bands at 155 k-points) on 16 vCPUs (AMD EPYC), summing to 34 s.", "Together these used 21 vCPU-minutes."]}}